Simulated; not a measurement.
{"formula": "K2HgAuCl6", "space_group": "C2/m", "property": "relaxed structure and formation energy", "method": {"name": "r²SCAN+rVV10", "program": "dft"}, "notes": ["A learned potential took the relaxation's first steps, and DFT finished it. No distortion of lower symmetry was looked for, except any that an order of spins or orbitals brings, so the crystal may be unstable against one.", "The values with spin–orbit coupling rest on a further run, with no atom moved and the spins started along c. All the others leave it out.", "The hull is built from a list of measured and predicted phases of these elements, in the same method. Most of those were relaxed by a learned potential and then loosely by DFT, which in a few left the potential's cell as it was.", "In our tests the cohesive energies of 22 transition metals missed by 0.4 eV per atom on average, and a compound carries its elements' errors in proportion.", "A label such as Cl1 counts that element's sites, in the structure's order.", "The formation energy is relative to bcc K, solid Hg, fcc Au and Cl₂ molecules.", "Our list of phases has no other structure of this formula, so none was compared.", "Its gap is called direct or indirect in the zone of the magnetic cell, which is twice as large as the crystal's primitive cell and folds its bands.", "Without a U, the gap in r²SCAN+rVV10 of a compound with moments on an open d shell can be several times too narrow.", "r²SCAN+rVV10 can choose the wrong magnetic order, or give one to a crystal that really has none."], "values": {"formation_energy_eV_per_atom": -1.306, "energy_above_hull_meV_per_atom": 42, "cohesive_energy_eV_per_atom": 2.73, "band_gap_eV": 0.66, "gap_is_direct": false, "least_direct_gap_eV": 0.69, "density_g_per_cm3": 4.12, "volume_Å3_per_atom": 27.77, "magnetic_order": "antiferromagnetic", "kind_of_order_is_decided_in_this_method": true, "net_moment_μB_per_formula_unit": 0.0, "formation_energy_with_spin_orbit_eV_per_atom": -1.304, "band_gap_with_spin_orbit_eV": 0.64, "dimensions_of_bonding": 3, "is_polar": false, "nearest_neighbours_Å": {"Hg–Cl": 2.35, "Au–Cl": 2.43, "K–Cl": 3.14}, "neighbours": {"K": "9 Cl at 3.14 to 3.75 Å", "Hg": "6 Cl (2 at 2.35 and 4 at 2.99 Å, the nearest two 180° apart)", "Au": "6 Cl (4 at 2.43 and 2 at 3.23 Å) [AuCl₄ square]", "Cl1": "1 Hg at 2.35 Å, 3 K (1 at 3.14 and 2 at 3.75 Å) and 1 Au at 3.23 Å", "Cl2": "1 Au at 2.43 Å, 1 Hg at 2.99 Å and 3 K (1 at 3.18, 1 at 3.22 and 1 at 3.40 Å)"}, "lowest_mixture_of_other_formulas": [{"formula": "KHgCl3", "space_group": "Pnma", "share_of_atoms": 0.444, "formation_energy_eV_per_atom": -1.458, "structure_is_by_analogy": true}, {"formula": "KAuCl4", "space_group": "P2_1/c", "share_of_atoms": 0.4, "formation_energy_eV_per_atom": -1.166, "structure_is_from": "the Materials Project"}, {"formula": "K4HgCl6", "space_group": "R-3c", "share_of_atoms": 0.122, "formation_energy_eV_per_atom": -1.914, "structure_is_by_analogy": true}, {"formula": "Au", "share_of_atoms": 0.033}], "energy_above_that_mixture_meV_per_atom": 42}, "structure": {"cell": {"a": 11.238, "b": 6.966, "c": 7.935, "beta": 116.61}, "sites": [["K", "4i", 0.2111, 0, 0.6989], ["Hg", "2a", 0, 0, 0], ["Au", "2d", 0, 0.5, 0.5], ["Cl", "4i", 0.2314, 0, 0.1065], ["Cl", "8j", 0.0567, 0.2536, 0.3314]], "relaxed_in": "r²SCAN+rVV10", "before_relaxation": {"source": "a calculated one from the Alexandria database", "space_group": "C2/m", "cell": {"a": 11.602, "b": 7.203, "c": 8.172, "beta": 114.69}, "sites": [["K", "4i", 0.2083, 0, 0.6859], ["Hg", "2a", 0, 0, 0], ["Au", "2d", 0, 0.5, 0.5], ["Cl", "4i", 0.2207, 0, 0.0877], ["Cl", "8j", 0.0581, 0.2579, 0.3366]]}}, "notes_on_the_results": {"notes": ["Through its 6 Cl, Hg shares corners with 6 Au. Through its 6 Cl, Au shares corners with 6 Hg. That count leaves out K."], "on_the_method": {"known_error": "On compounds with a large volume per atom in our tests, it missed measured formation enthalpies by 0.06 eV per atom and volumes by 1.7% on average. Its competing phases and elements may have used any of our builds. Put on one zero, their energies agreed within 0.13 meV per atom in nine of ten, but about one magnetic run in fifty ended in another state."}}, "run_times": {"relaxation_and_ground_state": ["The learned potential PET-MAD, first guess at the structure, which DFT may not use (10 atoms): 15 s on 4 vCPUs (AMD EPYC).", "r²SCAN+rVV10 single point, 2 runs (10 atoms): 12 s (75 k-points, light settings) and 16 s (36 k-points, spin-polarised) on 4 vCPUs (Intel Xeon).", "r²SCAN+rVV10 single point, 13 runs (spin-polarised): from 4 s (10 atoms, 72 k-points, light settings) to 29 s (20 atoms, 90 k-points) on 16 vCPUs, summing to 2.4 min.", "r²SCAN+rVV10 relaxation, 2 runs (spin-polarised): 24 s (10 atoms, 75 k-points, 5 steps) and 25 s (20 atoms, 40 k-points, 6 steps) on 16 vCPUs.", "r²SCAN+rVV10 single point with band energies, 4 runs (20 atoms, spin-polarised): from 8 s (24 k-points, bands at 13 k-points) to 92 s (90 k-points, bands at 146 k-points) on 16 vCPUs, summing to 2.6 min.", "r²SCAN+rVV10+SOC single point with band energies (20 atoms, 24 k-points, bands at 13 k-points): 26 s on 16 vCPUs (AMD EPYC).", "Together these used 1.7 vCPU-hours."]}}